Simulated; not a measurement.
{"formula": "Ba8In2Bi", "space_group": "C2/m", "property": "orbital make-up of the electronic states", "method": {"name": "r²SCAN, with Löwdin's projections of the states", "program": "our DFT code", "known_error": "In our tests on 61 crystals, our DFT code and VASP agreed within 0.05 eV on a centre and 1 point on a share nine times in ten, but another choice of orbitals often changes a share by 10 to 60% of itself, and typically moves a centre by 0.1 eV, or by 0.3 for an early metal's d and 0.7 for a metal's p."}, "notes": ["Our DFT code projects the states on free atoms' orbitals, made orthogonal by Löwdin's method, and our own script averages over energy, so counts and shares are approximate.", "A shell's centre is the mean energy of the middle 80% of its filled states, over all its element's atoms, and its marks are the means around their 10% and 90% points. Its count includes its share of the bonds, so a formally empty shell has one too.", "Energies are from the Fermi level, and states are counted down to −17 eV. A shell may have gaps between its marks, so its centre is a mean and needn't be a level. Weight in a distant band can pull a mark far out, and the centre too.", "Densities of states are of both spins, and are converged to about 5%, except beside narrow peaks and in dips. Those at the Fermi level are averaged over about 0.1 eV, so beside a steep edge they take in its tail.", "The rest of the states lies in shells that aren't named, such as most elements' outer s, or in no orbital, as between the atoms. Most metals' empty p shells aren't projected on, so their neighbours' counts and shares take in part of that weight.", "The empty d shell of Ba is projected on for the shares, and not for the counts.", "The d shell of Ba is wide enough to take in part of the neighbours' states, so its weight at the Fermi level can be too high.", "These states are calculated without spin–orbit coupling, which would split Ba 5p, Bi 6p and In 5p."], "caution": "The crystal's structure or ground state is in some doubt; see the notes after the results.", "values": {"filled_shells": {"Ba 5p": {"electrons_per_atom": 6.0, "centre_eV": -14.68, "lower_mark_eV": -15.0, "upper_mark_eV": -14.4}, "In 5s": {"electrons_per_atom": 1.7, "centre_eV": -4.93, "lower_mark_eV": -5.2, "upper_mark_eV": -4.1}, "In 5p": {"electrons_per_atom": 3.6, "centre_eV": -0.85, "lower_mark_eV": -2.5, "upper_mark_eV": -0.4}, "Bi 6s": {"electrons_per_atom": 1.9, "centre_eV": -10.6, "lower_mark_eV": -10.8, "upper_mark_eV": -10.5}, "Bi 6p": {"electrons_per_atom": 4.8, "centre_eV": -2.18, "lower_mark_eV": -2.6, "upper_mark_eV": -1.2}}, "states_at_the_fermi_level_per_eV_per_atom": 0.47, "mean_states_per_eV_per_atom_in_ranges_from_the_fermi_level": {"−1.5 to 0 eV": 0.84, "−0.3 to 0 eV": 0.42, "0 to 0.3 eV": 0.78, "0 to 1.5 eV": 1.35}, "shares_at_the_fermi_level_percent": {"Ba 5d": 71, "In 5p": 12, "Bi 6p": 2, "In 5s": 1, "the rest": 14}, "states_at_the_fermi_level_per_eV_per_atom_of_its_element": {"Ba 5d": 0.46, "In 5s": 0.023, "In 5p": 0.31, "Bi 6s": 0.016, "Bi 6p": 0.13}}, "structure": {"cell": {"a": 21.949, "b": 6.012, "c": 8.46, "beta": 107.76}, "sites": [["Ba", "4i", 0.0965, 0, 0.441], ["Ba", "4i", 0.1664, 0, 0.9645], ["Ba", "4i", 0.2905, 0, 0.6842], ["Ba", "4i", 0.4703, 0, 0.2098], ["In", "4i", 0.3186, 0, 0.2962], ["Bi", "2a", 0, 0, 0]], "relaxed_in": "r²SCAN", "starting_structure": "a calculated one from the Alexandria database"}, "ground_state": {"method": "r²SCAN", "program": "our DFT code", "energy_above_hull_meV_per_atom": 36, "magnetic_order": "ferrimagnetic", "kind_of_order_is_decided_in_this_method": false}, "notes_on_the_results": {"notes": ["Within 1.5 eV of the Fermi level the density of states, per eV and atom and averaged over about 0.1 eV, is highest (1.71) at +1.25 eV. Within 1.5 eV of the Fermi level it is lowest (0.40) at −0.15 eV.", "The remaining notes are on the crystal's structure and ground state.", "The magnetic order is undecided, since a rougher run with opposed spins, which are slight within the atomic spheres, ended near or below parallel spins and wasn't followed up. DFT often gives a metal weak moments that the real one lacks, so this one's may not be real."]}, "run_times": {"this_property": ["Our DFT code, r²SCAN single point with density of states, 4 runs (11 atoms, 180 k-points, 1,152-point k-mesh for the density of states, spin-polarised): 8.7 to 13 min each on 16 vCPUs (AMD EPYC), summing to 44 min.", "Of these, the runs added for the analysis of the shells (methods run: r²SCAN) used 5.9 vCPU-hours.", "Of these, the runs added for the analysis of the Fermi level (methods run: r²SCAN) used 5.8 vCPU-hours.", "A calculation may also rest on runs that weren't added for it."]}}